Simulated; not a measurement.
{"formula": "ZrMo2O8", "space_group": "C2/m", "property": "point defect", "of": {"defect": "Cl on O's site", "site": ["O", "4i", 0.3882, 0, 0.6325]}, "method": {"name": "r²SCAN+rVV10 supercell at one k-point, searched from several starting structures in PBEsol, corrected for its size, and set against HSE06's band edges, with the energies of the states that are stable or nearly so from a larger supercell of 132 atoms", "program": "VASP 6.6.1, with our DFT code for the band edges and the permittivity, and pydefect 0.10.1 for the correction", "known_error": "Twenty donors' levels were 0.15 eV from measured ones on average, but the seven deeper than 0.1 eV were 0.4 off and the worst 1.4; formation energies were 0.5 eV off for Schottky and Frenkel pairs, nearly all in halides, and a like calculation of neutral oxygen vacancies was 0.8 eV off; those tests had no larger supercell."}, "notes": ["The remaining notes are on the crystal's structure and ground state.", "In a wide-gap oxide of Ti, V, Nb, Ta, Mo or W, the gap in r²SCAN+rVV10 is typically 0 to 15% below the measured edge of absorption, by our tests."], "caution": "Some of these results are doubtful; see the notes after them.", "values": {"host_band_gap_eV": 4.29, "stable_charges": [1, 0], "transition_levels": [{"charges": "+1/0", "above_valence_band_eV": 3.38, "below_conduction_band_eV": 0.91}], "formation_energy_with_fermi_level_at_valence_band_top_eV": {"+1": -1.85, "0": 1.53, "-1": 6.0}, "formation_energy_with_fermi_level_in_mid_gap_eV": 0.3, "growth_for_these_energies": {"favours_the_defect": "most", "chemical_potentials_from_elements_at_0_K_eV": {"Cl": -1.2, "O": -1.66}, "in_equilibrium_with": ["the phases into which the crystal would decompose, in its place", "Cl₂ gas at 1000 K and 1 bar", "solid ZrO₂ from the Materials Project", "solid Mo₈O₂₃ from the Materials Project"]}, "unpaired_electrons": {"+1": 0, "0": 1}, "capture_of_a_carrier": {"charge_before": 0, "captures": "hole", "zero_phonon_line_eV": 3.38, "relaxation_energy_eV": 0.99, "mean_phonon_energy_meV": 83, "huang_rhys_factor": 11.9, "classical_barrier_to_nonradiative_capture_eV": 1.43, "emission_peak_if_radiative_eV": 2.39, "emission_width_at_300_K_eV": 0.7}}, "structure": {"cell": {"a": 9.713, "b": 6.024, "c": 5.383, "beta": 94.35}, "sites": [["Zr", "2a", 0, 0, 0], ["Mo", "4i", 0.3452, 0, 0.3172], ["O", "4i", 0.1612, 0, 0.284], ["O", "4i", 0.3882, 0, 0.6325], ["O", "8j", 0.107, 0.2446, 0.8243]], "relaxed_in": "r²SCAN+rVV10", "starting_structure": "a calculated one from the Materials Project"}, "ground_state": {"method": "r²SCAN+rVV10", "program": "our DFT code", "energy_above_hull_meV_per_atom": 26, "magnetic_order": "none"}, "notes_on_the_results": {"notes": ["Charges from +1 to −1 were calculated, in a supercell of 66 atoms whose images lie 9.7 Å apart. There, at one mean-value k-point, away from Γ, VASP relaxed 26 defect structures with PBEsol, and then, with r²SCAN+rVV10, the best at each charge that the defect held. A relaxation stops, often at its first step in the second functional, once it is predicted to gain under 4 meV more in the first or 8 meV in the second, and that gain is counted. One that runs out of steps may have up to 50 meV left. The size correction (after Kumagai and Oba) uses a static permittivity of 10 to 24 by axis. Each of three sites of O had its own search through the charges. The numbers here are for the site O2, on which the defect costs least in r²SCAN+rVV10, to within 0.05 eV, at a charge of 0.", "Aligned by the mean electrostatic potential, HSE06's valence-band top lies 0.64 eV below r²SCAN+rVV10's, and its conduction-band bottom 0.34 eV above r²SCAN+rVV10's, whose gap is 3.30 eV with the supercell's settings. Unless it is said below, a deep level stays put while those edges move, so its depth changes by that edge's shift.", "With r²SCAN+rVV10, VASP also relaxed the states that are stable or nearly so in a larger supercell, of 132 atoms whose images lie 12.3 Å apart, and corrected them likewise. That changed their energies by −0.03 eV at +1, −0.01 eV at 0 and −0.02 eV at −1. The results include those changes, while the structures, the relaxation that follows a capture and any other state's energy are the first cell's. Counting from the valence-band top, the first cell alone gave (+1/0) at 3.35 eV.", "No negative state was found to be stable in the gap (though the crossing (0/−1) lies only 0.18 eV inside the conduction band).", "At a charge of +1, it has 1 Mo at 2.26 Å, where O had 1 Mo at 1.72 Å, and lies 0.6 Å off the site. At a charge of 0, with one unpaired electron and 78% of the atoms' spin on one Mo, it has 1 Mo at 2.30 Å, where O had 1 Mo at 1.72 Å, and lies 0.6 Å off the site.", "These energies put the crystal 20 meV per atom above its competing phases of other formulas, which is within the functional's error, so it is taken as level with them, which narrows the chemical potentials' range or fixes them.", "At a charge of 0 the defect can capture a hole from the valence-band top, which frees 3.38 eV. The atoms then move, by 2.9 amu^½ Å in mass-weighted distance, and give 0.99 eV to phonons, so the emission peaks at 2.39 eV. Of that relaxation, 0.34 eV is the correction for the cell's size, mostly for the ions' polarisation beyond it. The motion and its forces are only those within the cell. By the forces that set off that motion, the phonons' mean energy is 83 meV, and so the Huang–Rhys factor is 12. That makes the band 0.68 eV wide at half its height in the cold, and 0.70 eV at 300 K. The two states' parabolas cross 1.4 eV up, which is the classical barrier to capture without light. Any error in HSE06's gap passes into these energies. Stiff modes rule the phonons' mean energy, so the Huang–Rhys factor is a lower bound. The hole is taken from its band's edge, though by this method it first traps itself in this crystal, by 0.69 eV, which would lower the zero-phonon line by as much. In our tests in GaN, this method's emission peaks were 0.15 to 0.9 eV too low.", "At a charge of −1 the extra electrons spread widely from each of the search's usual starting structures that settled in PBEsol, whose conduction band lies too low. So three distorted starting structures were relaxed again at a k-point where that band lies 0.26 eV higher. None gave a settled structure with those electrons localised in the gap. A DX centre isn't ruled out.", "The levels on the other sites are only for information, and are from r²SCAN+rVV10's energies in the first supercell, counted from HSE06's valence-band top. On O1 it costs 0.23 eV more in mid-gap, and has (+1/0) at 3.46 eV; (0/−1) at 3.75 eV. On O3 it costs 0.55 eV more in mid-gap, and has (+1/0) at 3.06 eV; (0/−1) unsettled at 4.20 eV.", "Cl₂ and O₂ are taken as no richer than at 1000 K and 1 bar, and all else is at 0 K. With the Fermi level less than 1.85 eV above the valence-band top its energy is below zero, so it would form until it had pushed the Fermi level back.", "At a charge of −1, where it isn't stable, the last carriers may be the band's own, which only so small a cell holds near the defect. Only the nearest neighbours are listed, so longer bonds may be left out. An element's sites are numbered in the order in which the structure lists them. In such a compound of Mo, HSE06's gap may be too wide as well as too narrow, and the levels' depths err with it. The edges' error also passes into the formation energies of charged states, and of those with a shallow or localised carrier.", "The remaining notes are on the crystal's structure and ground state.", "The crystal's relaxation moved far from the starting structure.", "The crystal lies 26 meV per atom above another structure of this formula, a measured one (COD 1540280) in space group C2/c."]}, "run_times": {"this_property": ["Our DFT code, r²SCAN single point, 2 runs (11 atoms): 8 s (72 k-points) and 14 s (240 k-points) on 4 vCPUs (AMD EPYC).", "Our DFT code, r²SCAN single point with band energies (11 atoms, 72 k-points, bands at 123 k-points): 7 s on 16 vCPUs (AMD EPYC).", "Our DFT code, r²SCAN single point with band energies, 2 runs (11 atoms): 8 s (135 k-points, bands at 4 k-points) and 9 s (72 k-points, bands at 19 k-points) on 4 vCPUs (AMD EPYC).", "Our DFT code, HSE06 single point with band energies (11 atoms, 36 k-points, bands at 5 k-points): 49 s on 16 vCPUs (AMD EPYC).", "Our DFT code, r²SCAN DFPT Γ-point phonons, permittivity and Born charges with their ground state (11 atoms, 72 k-points, further k-points of its own for the field's response): 19 s on 16 vCPUs (AMD EPYC).", "pydefect, finite-size charge corrections, 34 runs: 2 to 4 s each on 4 vCPUs, summing to 82 s.", "Its runs, timed or not, include those on the perfect crystal, and any on an element, but not those behind its hull of competing phases."]}}